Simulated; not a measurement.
{"formula": "AcBiO4", "space_group": "I4_1/a", "property": "refractive index and optical absorption", "method": {"name": "r²SCAN by independent particles, moved to HSE06's gap, without excitons, local fields, phonons or spin–orbit coupling", "program": "dft", "known_error": "In our tests on 54 crystals with direct gaps over 1.2 eV, it missed the refractive index measured below the gap by 3% on average, while Abbe numbers were about a quarter too high, and absorption near the edge was often only half the measured."}, "notes": ["If p, d or f levels of Bi form a band edge, spin–orbit coupling mixes them, which can shrink the spread between polarisations.", "The onsets share the error of HSE06's gap. In our tests on 150 semiconductors to which it gave 1 to 4 eV, HSE06 missed the measured gap by 0.3 eV on average, and was up to about 1 eV too narrow in ionic ones.", "The remaining notes are on the crystal's structure and ground state.", "The gap in r²SCAN is typically 20 to 30% too narrow, by our tests."], "values": {"refractive_index_at_long_wavelengths": 2.12, "electronic_permittivity": 4.51, "refractive_index_at_589_nm": 2.25, "refractive_index_at_589_nm_by_polarisation": {"across c": 2.26, "along c": 2.23}, "birefringence_at_long_wavelengths": 0.036, "birefringence_at_589_nm": 0.024, "abbe_number": null, "onset_of_direct_absorption_at_1_per_μm_eV": 2.71, "onset_above_band_gap_eV": 0.04, "onset_of_direct_absorption_at_10_per_μm_eV": 3.21, "direct_absorption_at_589_nm_per_μm": 0, "efficiency_of_an_ideal_solar_cell_0.5_μm_thick_by_direct_absorption_percent": 8.6}, "structure": {"origin_choice": 2, "cell": {"a": 5.661, "c": 12.091}, "sites": [["Bi", "4a", 0, 0.25, 0.125], ["Ac", "4b", 0, 0.25, 0.625], ["O", "16f", 0.1735, 0.0038, 0.2138]], "relaxed_in": "r²SCAN", "starting_structure": "a calculated one from the Open Quantum Materials Database"}, "ground_state": {"method": "r²SCAN", "program": "dft", "energy_above_hull_meV_per_atom": 28, "magnetic_order": "none"}, "notes_on_the_results": {"notes": ["Every transition is moved up by 1.03 eV, which makes the least direct gap 2.67 eV, as in HSE06. That is also its band gap.", "The transition across r²SCAN's least direct gap, at Γ, is allowed: its Kane energy 2|p|²/m is 1.13 eV, as a mean over polarisations (0.00 across c and 3.4 along c). Another strong transition lies only 0.08 eV higher, and isn't counted.", "Some polarisation reaches 1 per μm at 2.67 eV, and at 2.76 eV all of them do, a spread of 0.08 eV. By axis, it is first reached at 2.76 eV across c and 2.67 eV along c.", "Up to 10 eV, the mean ε₂, smoothed by 0.1 eV, has peaks of 3.7 at 3.8 eV, 4.0 at 4.8 eV, 3.0 at 6.5 eV and 5.7 at 9.3 eV.", "The mean index rises by 0.1519 from 656 to 486 nm, for an Abbe number of 8.2, which doesn't count, since the crystal absorbs at or near those wavelengths.", "Sunlight (AM1.5G) offers 4.3 mA/cm² above the band gap of 2.67 eV, of which a film 500 nm thick on a mirror, with no reflection at its front, absorbs 4.0. With only the radiative loss of a perfect absorber with that gap, a film's efficiency would be 8.6%.", "The remaining notes are on the crystal's structure and ground state.", "The crystal lies 28 meV per atom above another structure of this formula, one built by analogy with a form of PrBiO₄, in space group P2_1/c."]}, "run_times": {"this_property": ["HSE06 single point with band energies (12 atoms, 4×4×4 k-mesh, bands at 1 k-point): 26 s on 16 vCPUs (Intel Xeon).", "r²SCAN single point with independent-particle optics, 2 runs (12 atoms, 75 k-points): 24 s (1 k-point for the optics, 43 empty bands) and 4.6 min (65 empty bands, k·p interpolation between the k-points) on 4 vCPUs (Intel Xeon).", "Together these used 27 vCPU-minutes."]}}